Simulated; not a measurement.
{"formula": "NaCeP2Se6", "space_group": "P2_1/c", "property": "Bader charges", "method": {"name": "r²SCAN+rVV10, with Bader's analysis of the density", "program": "our DFT code", "known_error": "In our tests on over 100 crystals, our DFT code's and VASP's mean charges of an element differed by 0.01 e in the median, and by about 0.3 e at most, in perchlorates, where our DFT code's match a calculation with all the electrons."}, "notes": ["Sites are numbered by element in the order of the structure's list, and are given only where an element's atoms differ by 0.05 e or more.", "A Bader charge is not an oxidation state: in a salt it's usually smaller, and in an alloy it also counts how the atoms share the space.", "Our own script averages the atoms' charges, and gives any maximum of the density on a bond between two like atoms of a non-metal or metalloid to those atoms.", "The remaining notes are on the crystal's structure and ground state.", "r²SCAN leaves the 4f electron of trivalent Ce at the Fermi level, which can make an insulator a metal. A partly filled 4f shell has several states in r²SCAN, and a calculation can end in one that is up to 0.1 eV per atom above the lowest.", "r²SCAN+rVV10 can choose the wrong magnetic order, or give one to a crystal that really has none."], "caution": "The crystal's structure or ground state is in some doubt; see the notes after the results.", "structure": {"cell": {"a": 12.112, "b": 7.681, "c": 11.686, "beta": 111.77}, "sites": [["Na", "4e", 0.1426, 0.1097, 0.3767], ["Ce", "4e", 0.3422, 0.6075, 0.5877], ["P", "4e", 0.1918, 0.6125, 0.2465], ["P", "4e", 0.3187, 0.0996, 0.7479], ["Se", "4e", 0.0833, 0.5015, 0.3392], ["Se", "4e", 0.1123, 0.7, 0.0557], ["Se", "4e", 0.2042, 0.2065, 0.1257], ["Se", "4e", 0.3079, 0.6785, 0.8525], ["Se", "4e", 0.4054, 0.1957, 0.9374], ["Se", "4e", 0.4488, 0.5261, 0.183]], "relaxed_in": "r²SCAN+rVV10", "starting_structure": "a measured one from the Crystallography Open Database"}, "values": {"mean_charges_e": {"Na": 0.87, "Ce": 1.84, "P": 0.41, "Se": -0.59}, "charges_of_unlike_sites_e": {"Se1": -0.57, "Se2": -0.55, "Se3": -0.6, "Se4": -0.63, "Se5": -0.59, "Se6": -0.6}, "mean_basin_volumes_Å3": {"Na": 10.3, "Ce": 21.0, "P": 14.6, "Se": 32.0}}, "ground_state": {"method": "r²SCAN+rVV10", "program": "our DFT code", "energy_above_hull_meV_per_atom": 0, "magnetic_order": "ferromagnetic", "kind_of_order_is_decided_in_this_method": false}, "notes_on_the_results": {"notes": ["The remaining notes are on the crystal's structure and ground state.", "The magnetic order is undecided, since the lowest states are too close to rank with confidence.", "Beside the open 4f shell of trivalent Ce, the gap in r²SCAN+rVV10 usually opens at the 4f levels, and one of this size was typically a third of HSE06's in our tests."]}, "run_times": {"this_property": ["Our DFT code, r²SCAN+rVV10 single point with Bader charges (40 atoms, 48 k-points, spin-polarised): 9.4 min on 32 vCPUs (Intel Xeon)."]}}